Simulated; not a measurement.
{"formula": "Na2S4O6·2H2O", "space_group": "C2", "property": "Bader charges", "method": {"name": "r²SCAN, with Bader's analysis of the density", "program": "our DFT code", "known_error": "In our tests on over 100 crystals, our DFT code's and VASP's mean charges of an element differed by 0.01 e in the median, and by about 0.3 e at most, in perchlorates, where our DFT code's match a calculation with all the electrons."}, "notes": ["Sites are numbered by element in the order of the structure's list, and are given only where an element's atoms differ by 0.05 e or more.", "A Bader charge is not an oxidation state: in a salt it's usually smaller, and in an alloy it also counts how the atoms share the space.", "Our own script averages the atoms' charges, and gives any maximum of the density on a bond between two like atoms of a non-metal or metalloid to those atoms.", "The remaining notes are on the crystal's structure and ground state.", "The gap in r²SCAN is typically 20 to 30% too narrow, by our tests."], "structure": {"cell": {"a": 14.514, "b": 6.331, "c": 5.42, "beta": 105.7}, "sites": [["Na", "4c", 0.2278, 0, 0.4784], ["H", "4c", 0.086, 0.6464, 0.258], ["H", "4c", 0.0975, 0.6559, 0.5519], ["S", "4c", 0.0234, 0.085, 0.8414], ["S", "4c", 0.1343, 0.3193, 0.9168], ["O", "4c", 0.0892, 0.5271, 0.8836], ["O", "4c", 0.1245, 0.7058, 0.4171], ["O", "4c", 0.1813, 0.2672, 0.7183], ["O", "4c", 0.193, 0.2801, 0.1767]], "relaxed_in": "r²SCAN", "starting_structure": "a calculated one from the Materials Project"}, "values": {"mean_charges_e": {"Na": 0.91, "H": 0.62, "S": 1.65, "O": -1.36}, "charges_of_unlike_sites_e": {"S1": -0.05, "S2": 3.34, "O1": -1.38, "O2": -1.24, "O3": -1.41, "O4": -1.41}, "mean_basin_volumes_Å3": {"Na": 8.5, "H": 2.3, "S": 16.2, "O": 18.3}}, "ground_state": {"method": "r²SCAN", "program": "our DFT code", "energy_above_hull_meV_per_atom": 40, "magnetic_order": "none"}, "run_times": {"this_property": ["Our DFT code, r²SCAN single point with Bader charges (18 atoms, 160 k-points): 12 s on 16 vCPUs (AMD EPYC)."]}}